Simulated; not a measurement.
{"formula": "VSF3", "space_group": "P2_1/c", "property": "phonon spectrum", "method": {"name": "harmonic phonons by finite displacements in r²SCAN+U", "program": "The DFT code for the forces and phonopy 4.13 for the interpolation, with our own scripts for the force constants and sums", "known_error": "In our tests of r²SCAN on magnetic insulators, mostly with a U, the highest optical frequency at Γ, without any longitudinal shift, was typically 1% from the measured one and at worst 35% (17 crystals), and the entropy, which lacks the spins' part, up to 22% too low (4)."}, "notes": ["The force constants are from frozen waves at 8 distinct wavevectors, on a superlattice that is at least 10 Å across.", "The LO–TO splitting is from Born charges and ε∞ found by perturbation theory with PBEsol+U, on the crystal as relaxed in PBEsol+U, with a U of 2.4 eV on V, so the longitudinal modes and the highest frequency are less sure than the rest.", "The sums over the modes are given whether or not the crystal survives to each temperature, and leave out anharmonicity, thermal expansion and the spins' part.", "An instability between the calculated wavevectors could be missed, as could a weak one to a uniform strain.", "The Debye temperature is that of a Debye spectrum with the same mean frequency, and can lie far from the usual one, which rests on the sound waves.", "The dispersion's lines are in the reciprocal axes of the conventional cell, and run from Γ up to the wave that doubles the primitive cell. A point with * is interpolated, which is least sure for the lowest branches, and can make a real mode imaginary. At ζ = 0 the longitudinal modes have their shift for that direction.", "Wavevectors q are in the reciprocal axes of the conventional cell.", "The remaining notes are on the crystal's structure and ground state.", "In our tests on five chlorides and bromides, the gap in r²SCAN with a U was up to 1.5 eV too narrow. We have tested no fluoride, whose gap may be several eV too narrow.", "r²SCAN+U can choose the wrong magnetic order, or give one to a crystal that really has none."], "caution": "The crystal's structure or ground state is in some doubt; see the notes after the results.", "values": {"has_imaginary_modes": false, "highest_frequency_cm-1": 680, "optical_frequencies_at_gamma_cm-1": [75, 82, 84, 93, 96, 98, 108, 116, 116, 133, 140, 145, 146, 156, 163, 173, 179, 180, 182, 183, 191, 196, 197, 198, 225, 225, 236, 238, 239, 243, 245, 257, 257, 258, 279, 289, 290, 324, 338, 345, 346, 351, 353, 420, 440, 490, 499, 517, 521, 544, 587, 608, 610, 613, 630, 676, 677], "frequencies_at_zone_boundary_cm-1": {"q = (1/2, 0, 0)": [25, 43, 58, 60, 71, 92, 99, 103, 107, 119, 121, 131, 132, 134, 144, 147, 152, 154, 156, 161, 176, 188, 195, 197, 198, 199, 206, 210, 216, 235, 238, 241, 241, 249, 257, 264, 264, 273, 297, 303, 317, 331, 344, 346, 352, 356, 438, 475, 491, 498, 516, 519, 546, 579, 610, 613, 623, 643, 677, 680], "q = (0, 0, 1/2)": [41, 41, 49, 49, 79, 79, 90, 90, 105, 105, 120, 120, 130, 130, 147, 147, 162, 162, 167, 167, 183, 183, 189, 189, 197, 197, 222, 222, 225, 225, 235, 235, 242, 242, 262, 262, 281, 281, 288, 288, 335, 335, 345, 345, 351, 351, 440, 440, 494, 494, 520, 520, 592, 592, 609, 609, 627, 627, 677, 677], "q = (1/2, 0, 1/2)": [50, 50, 70, 70, 80, 80, 90, 90, 108, 108, 120, 120, 137, 137, 147, 147, 150, 150, 169, 169, 177, 177, 186, 186, 207, 207, 214, 214, 222, 222, 234, 234, 251, 251, 259, 259, 273, 273, 289, 289, 331, 331, 345, 345, 353, 353, 456, 456, 494, 494, 518, 518, 569, 569, 614, 614, 625, 625, 678, 678], "q = (1/2, 1/2, 0)": [60, 60, 83, 83, 84, 84, 96, 96, 119, 119, 128, 128, 140, 140, 152, 152, 153, 153, 168, 168, 179, 179, 188, 188, 197, 197, 201, 201, 225, 225, 227, 227, 242, 242, 257, 257, 279, 279, 285, 285, 344, 344, 345, 345, 357, 357, 430, 430, 505, 505, 536, 536, 539, 539, 621, 621, 648, 648, 678, 678], "q = (1/2, 1/2, 1/2)": [60, 60, 78, 78, 81, 81, 104, 104, 119, 119, 127, 127, 130, 130, 156, 156, 162, 162, 174, 174, 175, 175, 186, 186, 198, 198, 202, 202, 218, 218, 222, 222, 249, 249, 255, 255, 275, 275, 291, 291, 340, 340, 346, 346, 358, 358, 431, 431, 505, 505, 533, 533, 541, 541, 621, 621, 648, 648, 678, 678], "q = (0, 1/2, 0)": [64, 64, 78, 78, 101, 101, 112, 112, 120, 120, 125, 125, 133, 133, 147, 147, 155, 155, 165, 165, 167, 167, 187, 187, 207, 207, 209, 209, 220, 220, 233, 233, 245, 245, 259, 259, 273, 273, 287, 287, 336, 336, 344, 344, 372, 372, 432, 432, 496, 496, 535, 535, 545, 545, 612, 612, 647, 647, 676, 676], "q = (0, 1/2, 1/2)": [74, 74, 80, 80, 85, 85, 104, 104, 122, 122, 126, 126, 138, 138, 154, 154, 155, 155, 161, 161, 178, 178, 187, 187, 196, 196, 211, 211, 220, 220, 231, 231, 244, 244, 264, 264, 268, 268, 295, 295, 330, 330, 344, 344, 374, 374, 433, 433, 495, 495, 540, 540, 540, 540, 612, 612, 646, 646, 676, 676]}, "dispersion_cm-1": {"(ζ, 0, 0)": {"ζ = 0": [0, 0, 0, 75, 82, 88, 93, 96, 98, 108, 116, 116, 133, 140, 145, 146, 156, 164, 173, 179, 180, 182, 183, 191, 196, 198, 199, 225, 226, 236, 237, 241, 243, 245, 257, 257, 258, 279, 289, 299, 324, 338, 345, 346, 351, 353, 436, 440, 490, 499, 517, 521, 579, 587, 608, 613, 630, 642, 676, 677], "ζ = 1/4*": [21, 37, 55, 63, 73, 80, 91, 99, 106, 108, 123, 125, 138, 141, 142, 147, 151, 158, 165, 168, 179, 185, 189, 190, 194, 203, 204, 220, 222, 234, 238, 241, 243, 247, 257, 261, 261, 276, 293, 300, 321, 334, 345, 345, 352, 355, 437, 457, 491, 499, 516, 520, 569, 580, 609, 613, 626, 643, 677, 678], "ζ = 1/2": [25, 43, 58, 60, 71, 92, 99, 103, 107, 119, 121, 131, 132, 134, 144, 147, 152, 154, 156, 161, 176, 188, 195, 197, 198, 199, 206, 210, 216, 235, 238, 241, 241, 249, 257, 264, 264, 273, 297, 303, 317, 331, 344, 346, 352, 356, 438, 475, 491, 498, 516, 519, 546, 579, 610, 613, 623, 643, 677, 680]}, "(0, ζ, 0)": {"ζ = 0": [0, 0, 0, 75, 82, 84, 93, 96, 102, 108, 116, 116, 133, 140, 145, 148, 157, 163, 173, 179, 180, 182, 183, 191, 197, 197, 198, 225, 236, 237, 237, 239, 243, 250, 257, 257, 257, 279, 290, 308, 324, 338, 345, 346, 353, 353, 420, 446, 490, 499, 521, 540, 544, 587, 610, 613, 630, 666, 676, 677], "ζ = 1/4*": [34, 46, 66, 75, 76, 94, 98, 109, 111, 115, 124, 129, 132, 135, 139, 148, 154, 159, 164, 166, 171, 187, 189, 192, 200, 203, 207, 215, 223, 230, 233, 238, 242, 251, 256, 265, 269, 272, 290, 294, 330, 335, 345, 345, 361, 368, 425, 439, 493, 498, 524, 543, 544, 568, 613, 614, 629, 661, 676, 677], "ζ = 1/2": [64, 64, 78, 78, 101, 101, 112, 112, 120, 120, 125, 125, 133, 133, 147, 147, 155, 155, 165, 165, 167, 167, 187, 187, 207, 207, 209, 209, 220, 220, 233, 233, 245, 245, 259, 259, 273, 273, 287, 287, 336, 336, 344, 344, 372, 372, 432, 432, 496, 496, 535, 535, 545, 545, 612, 612, 647, 647, 676, 676]}, "(0, 0, ζ)": {"ζ = 0": [0, 0, 0, 75, 82, 84, 93, 96, 98, 108, 116, 116, 133, 140, 145, 146, 156, 163, 173, 179, 182, 182, 183, 191, 196, 198, 199, 225, 226, 236, 237, 242, 243, 245, 257, 257, 266, 279, 289, 304, 324, 338, 345, 346, 351, 353, 439, 440, 490, 499, 517, 521, 587, 598, 608, 613, 617, 630, 676, 677], "ζ = 1/4*": [22, 23, 42, 63, 68, 91, 92, 95, 100, 111, 112, 119, 132, 137, 145, 148, 158, 163, 167, 175, 177, 186, 188, 192, 195, 197, 209, 224, 224, 232, 236, 239, 242, 243, 259, 261, 270, 281, 287, 297, 329, 337, 345, 346, 351, 352, 439, 440, 491, 497, 518, 521, 588, 596, 608, 611, 621, 630, 676, 677], "ζ = 1/2": [41, 41, 49, 49, 79, 79, 90, 90, 105, 105, 120, 120, 130, 130, 147, 147, 162, 162, 167, 167, 183, 183, 189, 189, 197, 197, 222, 222, 225, 225, 235, 235, 242, 242, 262, 262, 281, 281, 288, 288, 335, 335, 345, 345, 351, 351, 440, 440, 494, 494, 520, 520, 592, 592, 609, 609, 627, 627, 677, 677]}}, "density_of_states": {"bin_width_cm-1": 40, "percent_of_modes": [1, 6, 10, 12, 13, 11, 10, 3, 9, 1, 2, 1, 4, 5, 1, 5, 5]}, "mean_frequency_cm-1": 281, "mean_frequency_by_element_cm-1": {"V": 289, "S": 255, "F": 288}, "debye_temperature_of_the_mean_frequency_K": 540, "widest_gap_cm-1": 46, "branch_groups": [{"branches": 40, "range_cm-1": [0, 308], "kinetic_energy_percent": {"F": 57, "S": 25, "V": 18}}, {"branches": 6, "range_cm-1": [317, 374], "kinetic_energy_percent": {"F": 66, "V": 32}}, {"branches": 2, "range_cm-1": [420, 483], "kinetic_energy_percent": {"F": 71, "V": 28}}, {"branches": 2, "range_cm-1": [490, 508], "kinetic_energy_percent": {"F": 94}}, {"branches": 8, "range_cm-1": [516, 666], "kinetic_energy_percent": {"F": 74, "V": 25}}, {"branches": 2, "range_cm-1": [676, 680], "kinetic_energy_percent": {"S": 96}}], "zero_point_energy_meV_per_atom": 52.3, "vibrational_free_energy_meV_per_atom": {"50 K": 52, "100 K": 50, "200 K": 37, "298 K": 15, "600 K": -90, "1000 K": -286}, "vibrational_entropy_J_per_K_mol_atoms": {"50 K": 2.2, "100 K": 7.3, "200 K": 17.2, "298 K": 25.0, "600 K": 40.7, "1000 K": 53.1}, "isochoric_heat_capacity_J_per_K_mol_atoms": {"50 K": 4.4, "100 K": 10.8, "200 K": 17.7, "298 K": 20.8, "600 K": 23.7, "1000 K": 24.5}, "isochoric_specific_heat_at_298_K_J_per_g_K": 0.744, "mean_on_site_force_constant_N_per_m": {"V": 341, "S": 196, "F": 126}, "rms_displacement_along_one_axis_at_298_K_Å": {"V": 0.103, "S": 0.12, "F": 0.141}, "rms_displacement_along_one_axis_at_0_K_Å": {"V": 0.044, "S": 0.057, "F": 0.069}, "rms_displacement_by_axis_at_298_K_Å": {"V": {"a": 0.108, "b": 0.103, "c": 0.101}, "S": {"a": 0.124, "b": 0.125, "c": 0.109}, "F": {"a": 0.141, "b": 0.14, "c": 0.14}}}, "structure": {"cell": {"a": 6.024, "b": 5.173, "c": 9.86, "beta": 105.87}, "sites": [["V", "4e", 0.1365, 0.1208, 0.393], ["S", "4e", 0.4147, 0.077, 0.0576], ["F", "4e", 0.0645, 0.1033, 0.7629], ["F", "4e", 0.1306, 0.6713, 0.0269], ["F", "4e", 0.3846, -0.0065, 0.3477]], "relaxed_in": "r²SCAN+U (U = 1 eV on V)", "starting_structure": "a calculated one from the Open Quantum Materials Database"}, "ground_state": {"method": "r²SCAN+U", "program": "dft", "energy_above_hull_meV_per_atom": 275, "magnetic_order": "antiferromagnetic"}, "notes_on_the_results": {"notes": ["The optical frequencies at Γ are without the shift of the longitudinal modes, which takes none above the highest.", "The zone's boundary is listed only where a wave doubles the cell. The softest mode there has 54% of its kinetic energy on F and 40% on V, and moves the atoms mostly along c. F moves furthest.", "The forces are those of its calculated antiferromagnetic order at 0 K.", "The remaining notes are on the crystal's structure and ground state.", "The crystal's relaxation moved far from the starting structure."]}, "run_times": {"this_property": ["r²SCAN+U single point, 141 runs (spin-polarised): from 24 s (20 atoms, 96 k-points) to 2.8 min (40 atoms, 48 k-points) on 16 vCPUs, summing to 2.9 h.", "PBEsol+U single point, 4 runs (20 atoms, spin-polarised): from 13 s (18 k-points, light settings) to 21 s (36 k-points) on 4 vCPUs (AMD EPYC), summing to 66 s.", "PBEsol+U single point (20 atoms, 140 k-points, spin-polarised): 18 s on 16 vCPUs (AMD EPYC).", "PBEsol+U search for the lowest filling of the orbitals, 2 runs (20 atoms, 12 k-points, spin-polarised, light settings): 16 to 73 s each on 4 vCPUs (AMD EPYC).", "PBEsol+U relaxation (20 atoms, 72 k-points, spin-polarised, 8 steps): 28 s on 16 vCPUs (AMD EPYC).", "PBEsol+U single point with band energies, 2 runs (20 atoms, 140 k-points, spin-polarised): 29 s (bands at 34 k-points) and 36 s (bands at 94 k-points) on 16 vCPUs (AMD EPYC).", "PBEsol+U DFPT permittivity and Born charges with their ground state (20 atoms, 90 k-points, further k-points of its own for the field's response, spin-polarised): 79 s on 16 vCPUs (AMD EPYC).", "phonopy, phonon spectrum and thermal properties from given force constants (20 atoms): 6 s on 4 vCPUs (AMD EPYC).", "phonopy, phonon density of states from given force constants (20 atoms): 3 s on 4 vCPUs (AMD EPYC).", "phonopy, phonon dispersion from given force constants (20 atoms): 2 s on 4 vCPUs (AMD EPYC).", "Together these used 48 vCPU-hours."]}}